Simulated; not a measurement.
{"formula": "Ti8S3", "space_group": "C2/m", "property": "pair of antisites", "of": {"defect": "S and Ti on each other's sites", "charge": 0}, "method": {"name": "r²SCAN supercell, relaxed in a fixed cell", "program": "dft", "known_error": "It wasn't checked against measurement; in our tests larger cells changed it by up to 0.52 eV, and may change it by more where the two atoms aren't neighbours or leave their sites."}, "notes": ["An element's sites are numbered in the order in which the structure lists them.", "The remaining notes are on the crystal's structure and ground state.", "r²SCAN can give a metal moments that are too large, or that the real one lacks, and can choose the wrong order."], "caution": "The crystal's structure or ground state is in some doubt; see the notes after the results.", "values": {"energy_to_exchange_two_nearby_atoms_eV": null}, "structure": {"cell": {"a": 24.967, "b": 3.317, "c": 19.18, "beta": 122.84}, "sites": [["Ti", "4i", 0.0092, 0, 0.4119], ["Ti", "4i", 0.0111, 0, 0.9256], ["Ti", "4i", 0.0602, 0, 0.7807], ["Ti", "4i", 0.1527, 0, 0.7017], ["Ti", "4i", 0.1632, 0, 0.3445], ["Ti", "4i", 0.2001, 0, 0.9684], ["Ti", "4i", 0.2345, 0, 0.5405], ["Ti", "4i", 0.2821, 0, 0.8929], ["Ti", "4i", 0.2957, 0, 0.3726], ["Ti", "4i", 0.3042, 0, 0.75], ["Ti", "4i", 0.3291, 0, 0.1618], ["Ti", "4i", 0.3781, 0, 0.5689], ["Ti", "4i", 0.4051, 0, 0.0851], ["Ti", "4i", 0.4213, 0, 0.9288], ["Ti", "4i", 0.4315, 0, 0.4444], ["Ti", "4i", 0.4496, 0, 0.7777], ["S", "4i", 0.0542, 0, 0.3231], ["S", "4i", 0.107, 0, 0.1847], ["S", "4i", 0.1289, 0, 0.5324], ["S", "4i", 0.1302, 0, 0.0284], ["S", "4i", 0.257, 0, 0.2206], ["S", "4i", 0.4277, 0, 0.3092]], "relaxed_in": "r²SCAN", "starting_structure": "a measured one from the Crystallography Open Database"}, "ground_state": {"method": "r²SCAN", "program": "dft", "energy_above_hull_meV_per_atom": 9, "magnetic_order": "ferrimagnetic", "kind_of_order_is_decided_in_this_method": false}, "notes_on_the_results": {"notes": ["Its energy isn't settled. It changes the moments of atoms over 5.3 Å away by up to 0.4 μB, so the supercell has left the crystal's magnetic state. A pair that lies 2.16 eV above the cheapest fails a check. It changes the moments of atoms over 5.0 Å away by up to 0.3 μB, so the supercell has left the crystal's magnetic state. In a supercell of 132 atoms that repeats every 10.0 Å, the calculation gave 2.38 eV for the exchange of S4–Ti14 (2.50 Å). The cell's net moment changed by −1.94 μB. A lone swap's energy in this crystal may be very different, so nothing here counts as a value. A learned potential (PET-OMat) gave DFT its first guess. S1–Ti3 (2.44 Å), S1–Ti5 (2.52 Å), S1–Ti1 (2.50 Å) and S6–Ti4 (2.52 Å) don't count, since on relaxing one of the two atoms goes back to its own site.", "The remaining notes are on the crystal's structure and ground state.", "The magnetic order is undecided, since the lowest states are too close to rank with confidence."]}, "run_times": {"this_property": ["Choice of a supercell, 2 runs: 2 s each on 16 vCPUs.", "The learned potential PET-OMat, relaxations of a supercell with an antisite pair, 2 runs (132 atoms): 98 s (4 defect positions) and 7.1 min (120 defect positions) on 16 vCPUs (AMD EPYC).", "r²SCAN relaxation in a fixed cell, 42 runs (132 atoms, 12 k-points, spin-polarised): from 7.2 min (5 steps) to 45 min (22 steps) on 16 vCPUs (AMD EPYC), summing to 17 h.", "r²SCAN single point, 73 runs (spin-polarised): from 2.0 min (44 atoms, 36 k-points) to 23 min (132 atoms, 12 k-points) on 16 vCPUs (AMD EPYC), summing to 14 h.", "r²SCAN single point, 4 runs (132 atoms, 72 k-points, spin-polarised): 18 to 46 min each on 32 vCPUs, summing to 2.1 h.", "r²SCAN single point, unfinished (132 atoms, 12 k-points, spin-polarised): 5.0 h on 16 vCPUs (AMD EPYC).", "Together these used 659 vCPU-hours.", "Its runs, timed or not, include those on the perfect crystal."]}}